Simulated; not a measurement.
{"property": "XPS core-level shifts at a defect", "host": "4H-SiC", "formula": "SiC", "space_group": "P6_3mc", "defect": "Be on a site of Si next to vanadium (V, which isn't a vacancy) on a site of Si", "symbol": "Be_Si–V_Si(-1)", "charge": -1, "series": ["Core-level shifts of V in 4H-SiC", "Core-level shifts of Be in 4H-SiC", "Core-level shifts of the host's atoms around a guest on a site of Si next to vanadium (V, which isn't a vacancy) on a site of Si in 4H-SiC"], "method": "Every value is calculated by DFT, and not measured, in the plane-wave PAW program VASP 6.6.1. The cell has 160 sites, on a lattice from r²SCAN in our DFT code, with one mean-value k-point, a cutoff of 410 eV and the PAW files Be_GW, C, Si_GW and V_sv. The start is the lowest state of this charge in an earlier search of many sites, shapes and spins, in r²SCAN and HSE06. Its relaxation is in the meta-GGA r²SCAN, as a closed shell. That state's bonds, charges and core levels are used to choose at most three atoms, within 5.5 Å of the defect. On that structure, r²SCAN, the screened hybrid HSE06 and the GGA PBEsol give each one's binding energy as the difference of two total energies (ΔSCF), without and with a whole core hole. Its electron leaves the cell, the valence electrons relax, and the atoms and the other core electrons are held. The hole has no spin, and there is no spin–orbit coupling. Such an energy holds a constant of the PAW file, so only its shift is given, from a reference in the same supercell. Our own code aligns each cell with the perfect one by its far atoms' core levels, and takes out the potential of a charged defect's images, as Kumagai and Oba's point charges (Phys. Rev. B 89, 195205) in the crystal's calculated static permittivity. Bader charges are from critic2, with the smooth valence density summed in the whole density's basins, so they can differ from all-electron ones. The warm-ups start from neutral atoms' density, which in a charged cell draws a harmless warning from VASP's mixer (BRMIX).", "definitions": "A positive shift is to a higher binding energy. It's that between two peaks of one sample, with one Fermi level, in the limit of few defects. A defect that moves the Fermi level also moves all the peaks together, which isn't counted. A charged defect's own potential is counted, with no screening by free carriers or by a nearby defect of the other sign. The initial-state part is from the Kohn–Sham core level in the ground state, and the screening part is the rest, which is negative where the electrons screen the hole better than at the reference. The final state is the one that an SCF with a closed shell reached, and there are no satellites, widths or intensities. Few atoms lie beside a dilute defect, so a shift doesn't show that its peak could be seen. A small v is a vacancy.", "lab_check": "This method missed its lab check, whose mark was a mean miss of 25%. On 36 shifts of a host's atom with one or two known bonds changed, r²SCAN's mean miss was 0.63 eV, or 56% of the measured shifts' mean size (59% in HSE06 and 52% in PBEsol). Of the 34 that were measured at 0.3 eV or more, it gave 33 the right sign and 1 almost no shift, but it gave the smaller shift of Si–H in silicon the wrong sign. All are lines of O, C, Si, Ge or As, so no metal's line was checked, and none was measured at a lone defect in a bulk crystal. They are of the same bond at a surface, at an interface or in a film, where its strain, screening and charge differ. Our shift was too large in 13 of the 14 where our defect was charged (mostly O–H), and too small in 15 of the 22 where it was neutral. On 6 shifts between two forms of a guest, mostly in heavily doped or implanted samples, r²SCAN's mean miss was 2.55 eV (89%), with every sign right. Most of that miss is from two shifts in SiO₂ between forms of opposite charge, which it made about 2.5 times too large.", "known_error": "In our tests in r²SCAN, a cell about twice as large moved 35 shifts at 16 charged defects by a mean 0.02 eV (1.5% of their mean size) and at most 0.08, and 12 shifts at 6 neutral ones by a mean 0.04 eV (6%) and at most 0.15, at a deep defect in silicon. A cutoff of 600 eV with harder PAW files for the light elements moved 20 shifts by a mean 0.01 eV (0.7%). Like atoms' core levels in the perfect cells differ by up to 0.04 eV, and mostly by under 0.01, so a shift of under 0.1 eV means little. Searching 61 defects again, with three times the random moves, found a lower state at 7 of their 183 stable charges (4%).", "notes": ["For Be 1s, r²SCAN's initial-state shifts are rough, and so are its screening parts. The whole shifts aren't affected."], "lines": [{"line": "V 2p", "atom": "V1", "which": "the defect's own V", "neighbours_in_r²SCAN": "4 C at 1.83 to 1.99 Å", "Bader_charge_in_r²SCAN_e": 1.62, "against": "the line of V_Si(+1) in the same crystal", "note": "With the hole in the reference the lowest empty level lies only 0.17 eV in PBEsol above the highest filled one, at this k-point. So some charge may have fallen towards that hole, or another final state may lie close by, and this shift is less sure.", "shift_eV": {"r²SCAN": -1.02, "HSE06": -1.06, "PBEsol": -0.97}, "agreement_between_methods": "The three methods agree on the sign. They span 0.09 eV, or 9% of their mean size.", "parts_in_r²SCAN_eV": {"initial_state": -1.04, "screening": 0.02}, "alignment_and_images_included_in_r²SCAN_eV": -0.74, "reference_sites_in_r²SCAN": [{"neighbours": "4 C at 1.91 to 1.92 Å", "Bader_charge_e": 1.62}]}, {"line": "Be 1s", "atom": "Be2", "which": "the defect's own Be", "neighbours_in_r²SCAN": "4 C at 1.86 to 2.05 Å", "Bader_charge_in_r²SCAN_e": 1.64, "against": "the line of Be_Si(-2) in the same crystal", "shift_eV": {"r²SCAN": 0.77, "HSE06": 0.79, "PBEsol": 0.76}, "agreement_between_methods": "The three methods agree on the sign. They span 0.03 eV, or 4% of their mean size.", "alignment_and_images_included_in_r²SCAN_eV": 0.35, "reference_sites_in_r²SCAN": [{"neighbours": "4 C at 1.90 to 1.91 Å", "Bader_charge_e": 1.64}]}, {"line": "C 1s", "atom": "C3", "which": "the C whose bonds the defect changes most, or one of several such, which is on or near a site of its own, 1.8 Å from the nearest part of the defect", "neighbours_in_r²SCAN": "1 V at 1.83 Å, 2 Si at 1.85 to 1.86 Å and 1 Be at 2.05 Å", "Bader_charge_in_r²SCAN_e": -2.15, "against": "the line of C on the same kind of site in the perfect crystal", "shift_eV": {"r²SCAN": -0.94, "HSE06": -0.87, "PBEsol": -0.88}, "shift_from_the_mean_line_of_all_its_sites_eV": {"r²SCAN": -0.97, "HSE06": -0.89, "PBEsol": -0.9}, "agreement_between_methods": "The three methods agree on the sign. They span 0.07 eV, or 8% of their mean size.", "parts_in_r²SCAN_eV": {"initial_state": -0.52, "screening": -0.42}, "alignment_and_images_included_in_r²SCAN_eV": -0.4, "reference_sites_in_r²SCAN": [{"is_this_atom's": true, "share": 0.5, "neighbours": "4 Si at 1.88 to 1.90 Å", "Bader_charge_e": -2.73, "shift_from_the_mean_eV": -0.03}, {"share": 0.5, "neighbours": "4 Si at 1.89 Å", "Bader_charge_e": -2.73, "shift_from_the_mean_eV": 0.03}]}], "structure_in_r²SCAN": {"shape": "One V lies on a 4-fold site of Si, with 4 C at 1.83 to 1.99 Å. One Be lies on a 4-fold site of Si, with 4 C at 1.86 to 2.05 Å. Those two atoms are 3.03 Å apart. The site of Si that holds V is of kind 1 of 2, which has 4 C at 1.88 to 1.89 Å in the perfect crystal. The site of Si that holds Be is of kind 2 of 2, which has 4 C at 1.89 to 1.90 Å in the perfect crystal.", "largest_force_eV_per_Å": 0.03, "triplet_above_the_closed_shell_at_this_structure_and_k_point_eV": 1.61, "nearest_and_most_shifted_atoms": {"columns": "atom, x, y and z (Å from the defect's middle), Bader charge (e), and initial-state shift (eV; Be 1s, C 1s, Si 2p and V 2p) from its own site in the perfect crystal, or for one of the defect's own atoms from its reference", "rows": ["V1 0.754 -0.436 1.240 +1.62 -1.04", "Be2 -0.754 0.436 -1.240 +1.64 +0.74", "C3 -0.790 0.458 0.812 -2.15 -0.52", "C4 -0.759 2.220 -1.782 -2.75 -1.27", "C5 0.793 -0.458 -1.779 -2.75 -1.12", "C6 -2.303 -0.454 -1.781 -2.75 -1.27", "C7 0.762 -2.301 0.712 -2.39 -0.22", "C8 2.373 0.492 0.711 -2.39 -0.24", "C9 0.774 -0.445 3.235 -2.41 -0.08", "Si10 0.773 -0.445 -3.638 +2.73 -0.52", "Si11 -2.295 -0.443 -3.631 +2.73 -0.58", "Si12 -0.763 2.209 -3.631 +2.73 -0.58", "Si13 0.770 -2.205 -1.195 +2.73 -0.45", "Si14 2.295 0.437 -1.195 +2.73 -0.44", "Si15 0.746 3.085 -1.175 +2.73 -0.59", "Si16 -2.269 3.077 -1.171 +2.73 -0.61", "Si17 -2.297 -2.189 -1.172 +2.73 -0.60", "Si18 -3.800 0.425 -1.171 +2.73 -0.61"]}, "references": {"Be_Si(-2)": "One Be lies on a 4-fold site of Si, with 4 C at 1.90 to 1.91 Å. The site of Si that holds Be is of kind 2 of 2, which has 4 C at 1.89 to 1.90 Å in the perfect crystal.", "V_Si(+1)": "One V lies on a 4-fold site of Si, with 4 C at 1.91 to 1.92 Å. The site of Si that holds V is of kind 2 of 2, which has 4 C at 1.89 to 1.90 Å in the perfect crystal."}, "primitive_cell_Å": ["3.0779 0.0000 0.0000", "-1.5390 2.6655 0.0000", "0.0000 0.0000 10.0772"], "supercell_matrix": [[0, 4, 0], [2, -1, -1], [-5, -2, 0]], "nearest_image_Å": 12.3}, "run_times": ["r²SCAN relaxation in VASP, with core levels and a triplet's single point, 3 runs (160 atoms): 375 to 508 s each on 16 vCPUs (AMD EPYC).", "r²SCAN relaxation of the perfect cell in VASP, with core levels and Bader charges (160 atoms): 369 s on 16 vCPUs (AMD EPYC).", "r²SCAN single point in VASP, and its Bader charges in critic2, 4 runs (160 atoms): 160 to 298 s each on 16 vCPUs (AMD EPYC, Intel Xeon).", "r²SCAN single points without a core hole and with each, in VASP, from a semilocal warm-up, 4 runs (160 atoms): 388 to 955 s each on 16 vCPUs (AMD EPYC, Intel Xeon).", "HSE06 single point without a core hole, in VASP, from a semilocal warm-up, 4 runs (160 atoms): 546 to 651 s each on 16 vCPUs (AMD EPYC).", "HSE06 single point with a core hole, in VASP, from a semilocal warm-up, 7 runs (160 atoms): 361 to 5,241 s each on 16 vCPUs (AMD EPYC).", "PBEsol single points without a core hole and with each, in VASP, from a semilocal warm-up, 4 runs (160 atoms): 249 to 599 s each on 16 vCPUs (AMD EPYC).", "PBEsol single point without a core hole, in VASP, from a semilocal warm-up (160 atoms): 72 s on 16 vCPUs (AMD EPYC)."]}